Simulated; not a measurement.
{"formula": "ZrNbMo", "space_group": "I4mm", "property": "plasma frequency and Fermi velocity", "method": {"name": "r²SCAN", "program": "The DFT code and BoltzTraP2 26.3.1", "known_error": "In our tests on 28 metals, its plasma frequencies missed the measured ones by 13% in the median and were mostly too high, most of all in the magnets Fe and FeSn, at 1.7 and 2.6 times the measured."}, "notes": ["BoltzTraP2 interpolated the bands from 759 irreducible k-points. The sums over the Fermi surface are at 300 K, without spin–orbit coupling. The plasma frequency is Drude's, unscreened. All electrons are taken to have one mean free path λ, which isn't calculated. Correlations that make electrons heavier are left out."], "caution": "The crystal's structure or ground state is in some doubt; see the notes after the results.", "structure": {"cell": {"a": 3.297, "c": 10.287}, "sites": [["Zr", "2a", 0, 0, 0], ["Nb", "2a", 0, 0, 0.3081], ["Mo", "2a", 0, 0, 0.6717]], "relaxed_in": "r²SCAN", "starting_structure": "a calculated one from the Alexandria database"}, "values": {"plasma_frequency_eV": 5.09, "rms_fermi_velocity_1e5_m_per_s": 3.94, "resistivity_times_mean_free_path_1e-16_ohm_m2": 8.54, "lowest_plasma_frequency_eV": 3.98, "highest_plasma_frequency_eV": 5.56, "resistivity_times_mean_free_path_along_best_axis_1e-16_ohm_m2": 7.18, "resistivity_times_mean_free_path_along_worst_axis_1e-16_ohm_m2": 13.7}, "ground_state": {"method": "r²SCAN", "program": "dft", "energy_above_hull_meV_per_atom": 67, "magnetic_order": "none"}, "notes_on_the_results": {"notes": ["The plasma frequency is 5.56 eV in the ab plane and 3.98 along c, with a root mean square of 5.09. On their own k-mesh, these sums have 1.19 states per eV and atom at the Fermi level.", "The resistivity times λ is 7.18 × 10⁻¹⁶ Ω m² in the ab plane and 13.7 along c, with a harmonic mean of 8.54.", "The remaining notes are on the crystal's structure and ground state.", "Another structure of this formula, one built by analogy with a form of ZrVMo, in space group Imma, lies 51 meV per atom below the crystal."]}, "run_times": {"this_property": ["r²SCAN single point with band energies, 5 runs (3 atoms, 800 k-points): from 9 s (bands at 117 k-points) to 15 s (bands at 759 k-points) on 4 vCPUs (AMD EPYC), summing to 57 s.", "BoltzTraP2, band interpolation and Boltzmann transport, 3 runs (3 atoms, 5 bands): from 9 s (117 irreducible k-points) to 10 s (759 irreducible k-points) on 4 vCPUs (AMD EPYC), summing to 29 s.", "Together these used 5.7 vCPU-minutes."]}}